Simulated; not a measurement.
{"formula": "Cs3Hg2Br5Cl2", "space_group": "I4/mmm", "property": "electric field gradients and quadrupole couplings", "method": {"name": "r²SCAN+rVV10", "program": "dft", "known_error": "These runs use's own PAW data, which differ from the ground state's."}, "notes": ["The gradients are for atoms at rest. Vzz is the tensor's principal value of largest size. A coupling is the size of eQVzz/h, for the isotope's tabulated quadrupole moment Q (Stone, IAEA, INDC(NDS)-0833, 2021). A site's number counts its element's sites in the structure's order.", "Spin–orbit coupling is left out, which can move the gradients at and beside Hg. In our tests it moved some heavy elements' by next to nothing, and Bi's in Bi₂Se₃ by over half.", "We haven't compared a gradient at Hg with measurement, so the known error doesn't cover it."], "caution": "The crystal's structure or ground state is in some doubt; see the notes after the results.", "structure": {"cell": {"a": 5.552, "c": 27.816}, "sites": [["Cs", "2a", 0, 0, 0], ["Cs", "4e", 0, 0, 0.1823], ["Hg", "4e", 0, 0, 0.3982], ["Br", "2b", 0, 0, 0.5], ["Br", "8g", 0, 0.5, 0.0954], ["Cl", "4e", 0, 0, 0.3045]], "relaxed_in": "r²SCAN+rVV10", "starting_structure": "a calculated one from the Alexandria database"}, "values": {"sites": {"Cs1": {"Vzz_1e21_V_per_m2": 1.02, "asymmetry": 0.0, "isotope": "133Cs", "quadrupole_coupling_size_MHz": 0.085, "highest_NQR_line_MHz": 0.018}, "Cs2": {"Vzz_1e21_V_per_m2": -3.06, "asymmetry": 0.0, "isotope": "133Cs", "quadrupole_coupling_size_MHz": 0.254, "highest_NQR_line_MHz": 0.054}, "Hg": {"Vzz_1e21_V_per_m2": -5.44, "asymmetry": 0.0, "Vzz_axis": "along c (along its bonds to Br and Cl)", "isotope": "201Hg", "quadrupole_coupling_size_MHz": 50.9, "highest_NQR_line_MHz": 25.5}, "Br1": {"Vzz_1e21_V_per_m2": 35.2, "asymmetry": 0.0, "isotope": "79Br", "quadrupole_coupling_size_MHz": 262, "highest_NQR_line_MHz": 131}, "Br2": {"Vzz_1e21_V_per_m2": 32.8, "asymmetry": 0.05, "isotope": "79Br", "quadrupole_coupling_size_MHz": 245, "highest_NQR_line_MHz": 122}, "Cl": {"Vzz_1e21_V_per_m2": 11.2, "asymmetry": 0.0, "isotope": "35Cl", "quadrupole_coupling_size_MHz": 22.1, "highest_NQR_line_MHz": 11.0}}}, "ground_state": {"method": "r²SCAN+rVV10", "program": "dft", "energy_above_hull_meV_per_atom": 28, "magnetic_order": "none"}, "notes_on_the_results": {"notes": ["The remaining notes are on the crystal's structure and ground state.", "In r²SCAN+rVV10, a gap as narrow as this crystal's is often half the real one, or less."]}, "run_times": {"this_property": ["r²SCAN+rVV10 single point with electric field gradients (12 atoms, 100 k-points): 33 s on 4 vCPUs (Intel Xeon)."]}}